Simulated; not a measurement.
{"material": "amorphous Hf₀.₉Si₀.₁O₂ on Ge₇Sn", "family": "amorphous insulators on silicon, germanium and other cubic channels", "design": {"channel": "Ge7Sn", "host": "Hf", "guest": "Si", "share": 0.1, "nitrogen": 0}, "what": "one periodic stack of amorphous Hf₀.₉Si₀.₁O₂ and Ge₇Sn(001), with two interfaces", "formula": "Hf39Sn12Ge76O102Si4", "method": "A stack is periodic, with two abrupt interfaces on Ge₇Sn(001), and has no native oxide, interlayer, hydrogen or fixed charge. The insulator has just enough extra anions to take the electrons of the faces' cut bonds. The channel is an unstrained, ordered cell of eight atoms, and not a random alloy. The insulator was melted and quenched between the faces by the learned potential PET-MAD, with every mass set to 25 u, under restraints that keep the channel whole, its back bonds free of anions, the anions apart and the film unpolarised. Then r²SCAN relaxed it for up to about eight steps at one k-point, with the channel's inner planes held, and lined up the two sides by the potentials at their atoms. The insulator's edges are medians over 6 cells of the glass alone, which PET-MAD quenched and r²SCAN relaxed. They are from PBE0 with 1/ε∞ of exact exchange, in one snapshot of PET-MAD's zero-point and 300 K vibrations. The channel's edges are HSE06's at r²SCAN's lattice, with the valence edge raised as spin–orbit coupling raises r²SCAN's. The code is our DFT code, but for the channel's lattice and spin–orbit shift and the glass's ε∞, which are VASP's.", "check_against_measurements": {"summary": "This method failed its check, against internal photoemission from one group on 12 channels and photoemission from seven groups on silicon. Between channels, a change in the insulator's conduction edge over the channel's valence edge was 0.68 eV off (root mean square), where 0.5 was allowed and predicting no change gives 0.70. A change of insulator was 0.69 eV off for electrons, against 0.64, and 0.87 for holes, against 0.92. Without silica, both were about twice as far off as predicting no change. Against internal photoemission, the conduction edges of insulators other than silica lay 0.5 eV too low on silicon, on average, and 0.5 eV too high on germanium. Barriers for holes were 0.7 eV too high on average, and Al₂O₃'s and HfO₂'s on silicon 0.9 to 2.3 eV too high. Nine of the alloy channels weren't compared, SiGe among them. The channel's gap, which the barrier for electrons subtracts, is unchecked, as are the density, the permittivity and the bonds.", "properties": {}}, "caveats": ["The potential feels no long-range field, and it sets where the ions near the interface end up, and so the interface's dipole. Melting eight pairs again in r²SCAN moved their mean barriers by up to 0.7 eV, and the standard errors leave that out.", "A stack has a gap if r²SCAN gives it over 0.3 eV at its one k-point. The others are averaged in, and the mean is unsound if they are the majority.", "By our own rule, a cell is partly crystallised if its cations' strongest Bragg peak is over half a perfect crystal's. Glassy ones have 0.15 to 0.4 of it, and some lie between.", "The hybrid's gaps of these glasses can miss those of real films by about 2 eV either way. Silica's is 9.9 eV against a measured 8.9 (Afanas'ev and Stesmans, 2000)."], "caution": "Some of these results are doubtful; see the notes after them.", "this_stack": {"electron_barrier_ev": 3.567, "hole_barrier_ev": 2.896, "r2scan_gap_at_one_k_point_ev": 0.514}, "mean_of_all_stacks": {"electron_barrier_ev": 3.35, "hole_barrier_ev": 3.111, "percent_with_a_gap": 70.0}, "partly_crystallised": false, "strongest_bragg_peak_of_the_cations": 0.182, "mean_atom_of_the_channel_faces": {"bonds_to_insulator_anions": 2.0, "bonds_to_insulator_cations": 0.062, "bonds_along_the_face": 0.0, "share_with_under_four_bonds": 0.125}, "largest_force_left_ev_angstrom": 0.117, "quench_ps": 13.8, "structure_from_learned_potential": {"lattice_angstrom": [[11.592, 0.0, 0.0], [0.0, 11.592, 0.0], [0.0, 0.0, 31.504]], "sites_fractional": [["Ge", 0.0451, 0.9988, 0.4657], ["Ge", 0.2106, 0.2468, 0.4893], ["Ge", 0.993, 0.4701, 0.4621], ["Ge", 0.2834, 0.7685, 0.4624], ["Ge", 0.4518, 0.0083, 0.4786], ["Ge", 0.7809, 0.2685, 0.4607], ["Ge", 0.523, 0.5194, 0.457], ["Ge", 0.7222, 0.7249, 0.4611], ["Ge", 0.1369, 0.3578, 0.4161], ["Sn", 0.3524, 0.1605, 0.4228], ["Ge", 0.1425, 0.8725, 0.4146], ["Sn", 0.381, 0.6288, 0.4078], ["Ge", 0.6343, 0.374, 0.4159], ["Sn", 0.8873, 0.1095, 0.4178], ["Ge", 0.6136, 0.8878, 0.4237], ["Sn", 0.882, 0.6238, 0.4153], ["Ge", 0.0041, 0.2507, 0.3686], ["Ge", 0.2551, 0.0056, 0.3698], ["Ge", 0.0093, 0.7577, 0.3691], ["Ge", 0.2415, 0.4926, 0.3682], ["Ge", 0.5051, 0.2546, 0.3708], ["Ge", 0.7433, 0.9921, 0.3714], ["Ge", 0.5136, 0.7666, 0.3676], ["Ge", 0.7497, 0.4974, 0.3677], ["Ge", 0.125, 0.125, 0.3235], ["Ge", 0.375, 0.375, 0.3235], ["Ge", 0.125, 0.625, 0.3235], ["Ge", 0.375, 0.875, 0.3235], ["Ge", 0.625, 0.125, 0.3235], ["Ge", 0.875, 0.375, 0.3235], ["Ge", 0.625, 0.625, 0.3235], ["Ge", 0.875, 0.875, 0.3235], ["Ge", 0.0041, 0.9959, 0.279], ["Ge", 0.2459, 0.2541, 0.279], ["Ge", 0.0041, 0.4959, 0.279], ["Ge", 0.2459, 0.7541, 0.279], ["Ge", 0.5041, 0.9959, 0.279], ["Ge", 0.7459, 0.2541, 0.279], ["Ge", 0.5041, 0.4959, 0.279], ["Ge", 0.7459, 0.7541, 0.279], ["Ge", 0.125, 0.375, 0.2315], ["Sn", 0.375, 0.125, 0.2315], ["Ge", 0.125, 0.875, 0.2315], ["Sn", 0.375, 0.625, 0.2315], ["Ge", 0.625, 0.375, 0.2315], ["Sn", 0.875, 0.125, 0.2315], ["Ge", 0.625, 0.875, 0.2315], ["Sn", 0.875, 0.625, 0.2315], ["Ge", 0.0041, 0.2541, 0.184], ["Ge", 0.2459, 0.9959, 0.184], ["Ge", 0.0041, 0.7541, 0.184], ["Ge", 0.2459, 0.4959, 0.184], ["Ge", 0.5041, 0.2541, 0.184], ["Ge", 0.7459, 0.9959, 0.184], ["Ge", 0.5041, 0.7541, 0.184], ["Ge", 0.7459, 0.4959, 0.184], ["Ge", 0.125, 0.125, 0.1395], ["Ge", 0.375, 0.375, 0.1395], ["Ge", 0.125, 0.625, 0.1395], ["Ge", 0.375, 0.875, 0.1395], ["Ge", 0.625, 0.125, 0.1395], ["Ge", 0.875, 0.375, 0.1395], ["Ge", 0.625, 0.625, 0.1395], ["Ge", 0.875, 0.875, 0.1395], ["Ge", 0.0115, 0.9912, 0.0913], ["Ge", 0.2517, 0.2478, 0.0958], ["Ge", 0.9985, 0.5046, 0.0945], ["Ge", 0.2551, 0.7436, 0.0917], ["Ge", 0.4977, 0.003, 0.0933], ["Ge", 0.7519, 0.2508, 0.0933], ["Ge", 0.5049, 0.4981, 0.097], ["Ge", 0.757, 0.7488, 0.0899], ["Ge", 0.1315, 0.3792, 0.057], ["Sn", 0.3588, 0.1177, 0.0404], ["Ge", 0.1288, 0.8561, 0.043], ["Sn", 0.3987, 0.6213, 0.0421], ["Ge", 0.6195, 0.3781, 0.051], ["Sn", 0.8964, 0.135, 0.0433], ["Ge", 0.6314, 0.8863, 0.0489], ["Sn", 0.8853, 0.6189, 0.0346], ["Ge", 0.0389, 0.2732, 0.0016], ["Ge", 0.2758, 0.9453, 0.9941], ["Ge", 0.01, 0.7619, 0.9825], ["Ge", 0.2483, 0.4844, 0.0052], ["Ge", 0.5044, 0.2533, 0.0003], ["Ge", 0.7252, 0.0386, 0.0031], ["Ge", 0.522, 0.7736, 0.9967], ["Ge", 0.7288, 0.4833, 0.9954], ["O", 0.3019, 0.5192, 0.8751], ["O", 0.211, 0.7631, 0.7117], ["O", 0.1997, 0.3717, 0.8251], ["Si", 0.4509, 0.1653, 0.5682], ["O", 0.7384, 0.6723, 0.8342], ["Hf", 0.3583, 0.582, 0.5435], ["O", 0.4082, 0.0988, 0.8236], ["Hf", 0.0435, 0.0869, 0.6321], ["O", 0.402, 0.8646, 0.9782], ["O", 0.8825, 0.3731, 0.4784], ["Hf", 0.4036, 0.1834, 0.7634], ["O", 0.7398, 0.2095, 0.5094], ["Hf", 0.4511, 0.9304, 0.8096], ["O", 0.0902, 0.7484, 0.5672], ["O", 0.8149, 0.8224, 0.8855], ["O", 0.7473, 0.411, 0.5833], ["O", 0.2185, 0.5475, 0.7759], ["Hf", 0.3766, 0.3934, 0.6952], ["O", 0.8993, 0.8584, 0.9677], ["O", 0.9785, 0.0725, 0.9436], ["O", 0.7647, 0.2508, 0.8074], ["O", 0.0859, 0.5017, 0.897], ["O", 0.5688, 0.9185, 0.8596], ["O", 0.8843, 0.8271, 0.804], ["Hf", 0.866, 0.967, 0.9193], ["Hf", 0.5404, 0.8806, 0.7131], ["Hf", 0.2122, 0.3658, 0.8882], ["Hf", 0.4631, 0.8411, 0.9045], ["Hf", 0.8362, 0.516, 0.6275], ["Hf", 0.8902, 0.6474, 0.74], ["O", 0.1256, 0.2236, 0.6082], ["O", 0.1179, 0.022, 0.6854], ["Si", 0.4575, 0.0781, 0.6653], ["O", 0.4717, 0.0675, 0.531], ["O", 0.2088, 0.3729, 0.6677], ["O", 0.2537, 0.6687, 0.5025], ["O", 0.3645, 0.8837, 0.4861], ["Hf", 0.3232, 0.6682, 0.7436], ["Hf", 0.1276, 0.1194, 0.9213], ["O", 0.5387, 0.4774, 0.8008], ["O", 0.5787, 0.012, 0.672], ["O", 0.6593, 0.4529, 0.8773], ["O", 0.3749, 0.9711, 0.6823], ["O", 0.3808, 0.8562, 0.7549], ["O", 0.5238, 0.0336, 0.7569], ["O", 0.7302, 0.0521, 0.9432], ["O", 0.562, 0.2544, 0.7768], ["O", 0.0605, 0.2679, 0.8929], ["O", 0.0348, 0.5193, 0.5126], ["O", 0.3594, 0.3525, 0.7572], ["Hf", 0.1905, 0.8586, 0.888], ["Hf", 0.8197, 0.201, 0.6633], ["O", 0.8342, 0.2627, 0.8958], ["Hf", 0.0799, 0.1389, 0.7423], ["Hf", 0.2488, 0.3357, 0.6033], ["Hf", 0.061, 0.5832, 0.5684], ["O", 0.4324, 0.4837, 0.4994], ["O", 0.4361, 0.1933, 0.696], ["O", 0.588, 0.8241, 0.7886], ["O", 0.4168, 0.7274, 0.5674], ["Hf", 0.3543, 0.4734, 0.8152], ["O", 0.5127, 0.2673, 0.9432], ["Hf", 0.6763, 0.6096, 0.8991], ["Hf", 0.572, 0.4, 0.6203], ["O", 0.4362, 0.106, 0.615], ["Hf", 0.2082, 0.6041, 0.9252], ["O", 0.1552, 0.1964, 0.979], ["O", 0.4061, 0.3511, 0.6313], ["O", 0.3368, 0.8704, 0.8518], ["O", 0.0772, 0.3206, 0.7463], ["O", 0.5535, 0.7468, 0.6628], ["Hf", 0.6906, 0.2324, 0.9315], ["Si", 0.8126, 0.748, 0.5576], ["O", 0.4327, 0.3269, 0.8485], ["O", 0.8644, 0.3755, 0.6658], ["O", 0.6494, 0.5726, 0.9613], ["O", 0.8869, 0.0254, 0.6558], ["O", 0.0375, 0.1471, 0.805], ["O", 0.8993, 0.0381, 0.8606], ["Hf", 0.2347, 0.9261, 0.7205], ["O", 0.0811, 0.9732, 0.5881], ["Hf", 0.6298, 0.6038, 0.6965], ["Hf", 0.8604, 0.9363, 0.7093], ["O", 0.7673, 0.375, 0.9574], ["O", 0.3461, 0.5554, 0.6978], ["Hf", 0.9171, 0.6951, 0.8505], ["O", 0.5848, 0.78, 0.9454], ["Hf", 0.072, 0.4537, 0.7893], ["O", 0.2237, 0.4953, 0.5736], ["O", 0.8121, 0.609, 0.6809], ["O", 0.0156, 0.4981, 0.6233], ["Hf", 0.7411, 0.247, 0.5706], ["Hf", 0.0396, 0.3865, 0.6854], ["Hf", 0.4385, 0.1614, 0.8851], ["O", 0.6839, 0.7573, 0.5752], ["O", 0.2099, 0.9636, 0.9432], ["O", 0.9441, 0.0215, 0.7536], ["O", 0.553, 0.4447, 0.6852], ["O", 0.3979, 0.6429, 0.8032], ["O", 0.9569, 0.3868, 0.8349], ["O", 0.6738, 0.2523, 0.6357], ["O", 0.1723, 0.6111, 0.9882], ["Hf", 0.5779, 0.6467, 0.7996], ["Hf", 0.9111, 0.2179, 0.8398], ["O", 0.267, 0.4413, 0.9505], ["Si", 0.0279, 0.8728, 0.5595], ["O", 0.8919, 0.8557, 0.572], ["O", 0.8783, 0.1837, 0.6007], ["O", 0.6121, 0.2, 0.8754], ["O", 0.7357, 0.011, 0.8032], ["Hf", 0.0137, 0.9577, 0.8143], ["O", 0.9429, 0.7894, 0.714], ["O", 0.0015, 0.516, 0.7259], ["O", 0.9935, 0.3825, 0.9663], ["O", 0.0649, 0.7984, 0.8494], ["O", 0.9986, 0.211, 0.6848], ["O", 0.5594, 0.257, 0.5689], ["O", 0.2795, 0.2097, 0.9026], ["O", 0.8612, 0.576, 0.8973], ["O", 0.7082, 0.8665, 0.718], ["O", 0.7641, 0.1263, 0.7155], ["O", 0.6433, 0.1731, 0.9967], ["Hf", 0.5504, 0.6896, 0.6028], ["O", 0.8095, 0.7503, 0.5062], ["O", 0.8788, 0.6301, 0.5763], ["O", 0.4378, 0.0131, 0.9141], ["O", 0.0832, 0.7438, 0.9307], ["O", 0.311, 0.7414, 0.9145], ["O", 0.5439, 0.688, 0.8691], ["O", 0.1277, 0.0094, 0.8682], ["Hf", 0.6052, 0.3415, 0.8329], ["Hf", 0.6802, 0.1321, 0.7682], ["O", 0.7184, 0.6109, 0.7532], ["O", 0.5119, 0.6765, 0.7358], ["O", 0.6584, 0.5604, 0.6306], ["O", 0.6198, 0.6223, 0.4804], ["O", 0.0315, 0.9053, 0.5092], ["O", 0.3346, 0.2403, 0.5594], ["O", 0.1441, 0.9451, 0.7741], ["Hf", 0.7205, 0.864, 0.8307], ["O", 0.1343, 0.1125, 0.4841], ["Hf", 0.9329, 0.4117, 0.9083], ["O", 0.251, 0.1206, 0.745], ["O", 0.9668, 0.6025, 0.7994], ["O", 0.4897, 0.5253, 0.5844]]}, "structure_after_r2scan": {"lattice_angstrom": [[11.592, 0.0, 0.0], [0.0, 11.592, 0.0], [0.0, 0.0, 31.504]], "sites_fractional": [["Ge", 0.0368, 0.9955, 0.4692], ["Ge", 0.2025, 0.2361, 0.4961], ["Ge", 0.9835, 0.4616, 0.4633], ["Ge", 0.2685, 0.7631, 0.4612], ["Ge", 0.4332, 0.0016, 0.4786], ["Ge", 0.7677, 0.2635, 0.4613], ["Ge", 0.512, 0.5153, 0.4575], ["Ge", 0.7119, 0.7162, 0.4613], ["Ge", 0.1354, 0.3556, 0.4151], ["Sn", 0.339, 0.1626, 0.4212], ["Ge", 0.133, 0.8735, 0.4161], ["Sn", 0.3768, 0.6287, 0.4087], ["Ge", 0.6257, 0.3709, 0.417], ["Sn", 0.8819, 0.1082, 0.4202], ["Ge", 0.6102, 0.8823, 0.4218], ["Sn", 0.8778, 0.6198, 0.4148], ["Ge", 0.0011, 0.2481, 0.3692], ["Ge", 0.2499, 0.0015, 0.37], ["Ge", 0.0061, 0.7563, 0.3691], ["Ge", 0.2398, 0.4924, 0.3677], ["Ge", 0.5, 0.2519, 0.3705], ["Ge", 0.7423, 0.9903, 0.3711], ["Ge", 0.5095, 0.7627, 0.3672], ["Ge", 0.7442, 0.4928, 0.3682], ["Ge", 0.125, 0.125, 0.3235], ["Ge", 0.375, 0.375, 0.3235], ["Ge", 0.125, 0.625, 0.3235], ["Ge", 0.375, 0.875, 0.3235], ["Ge", 0.625, 0.125, 0.3235], ["Ge", 0.875, 0.375, 0.3235], ["Ge", 0.625, 0.625, 0.3235], ["Ge", 0.875, 0.875, 0.3235], ["Ge", 0.0041, 0.9959, 0.279], ["Ge", 0.2459, 0.2541, 0.279], ["Ge", 0.0041, 0.4959, 0.279], ["Ge", 0.2459, 0.7541, 0.279], ["Ge", 0.5041, 0.9959, 0.279], ["Ge", 0.7459, 0.2541, 0.279], ["Ge", 0.5041, 0.4959, 0.279], ["Ge", 0.7459, 0.7541, 0.279], ["Ge", 0.125, 0.375, 0.2315], ["Sn", 0.375, 0.125, 0.2315], ["Ge", 0.125, 0.875, 0.2315], ["Sn", 0.375, 0.625, 0.2315], ["Ge", 0.625, 0.375, 0.2315], ["Sn", 0.875, 0.125, 0.2315], ["Ge", 0.625, 0.875, 0.2315], ["Sn", 0.875, 0.625, 0.2315], ["Ge", 0.0041, 0.2541, 0.184], ["Ge", 0.2459, 0.9959, 0.184], ["Ge", 0.0041, 0.7541, 0.184], ["Ge", 0.2459, 0.4959, 0.184], ["Ge", 0.5041, 0.2541, 0.184], ["Ge", 0.7459, 0.9959, 0.184], ["Ge", 0.5041, 0.7541, 0.184], ["Ge", 0.7459, 0.4959, 0.184], ["Ge", 0.125, 0.125, 0.1395], ["Ge", 0.375, 0.375, 0.1395], ["Ge", 0.125, 0.625, 0.1395], ["Ge", 0.375, 0.875, 0.1395], ["Ge", 0.625, 0.125, 0.1395], ["Ge", 0.875, 0.375, 0.1395], ["Ge", 0.625, 0.625, 0.1395], ["Ge", 0.875, 0.875, 0.1395], ["Ge", 0.0078, 0.993, 0.0918], ["Ge", 0.2493, 0.2475, 0.0966], ["Ge", 0.9969, 0.5058, 0.0953], ["Ge", 0.2507, 0.7444, 0.0917], ["Ge", 0.4937, 0.0037, 0.0933], ["Ge", 0.7527, 0.2496, 0.095], ["Ge", 0.5017, 0.502, 0.0983], ["Ge", 0.7535, 0.7492, 0.0902], ["Ge", 0.126, 0.377, 0.0586], ["Sn", 0.3529, 0.1192, 0.0397], ["Ge", 0.121, 0.8576, 0.0443], ["Sn", 0.3889, 0.6161, 0.0419], ["Ge", 0.6244, 0.3826, 0.0565], ["Sn", 0.8879, 0.1312, 0.0422], ["Ge", 0.6208, 0.8804, 0.049], ["Sn", 0.8786, 0.6154, 0.0352], ["Ge", 0.0263, 0.2756, 0.0042], ["Ge", 0.2589, 0.9494, 0.995], ["Ge", 0.997, 0.7621, 0.9866], ["Ge", 0.2356, 0.4831, 0.0058], ["Ge", 0.5042, 0.2646, 0.0113], ["Ge", 0.7119, 0.0355, 0.0059], ["Ge", 0.5026, 0.7726, 0.998], ["Ge", 0.7196, 0.4854, 0.9976], ["O", 0.2723, 0.5197, 0.8748], ["O", 0.1715, 0.7562, 0.7128], ["O", 0.1675, 0.3696, 0.8262], ["Si", 0.4156, 0.1578, 0.568], ["O", 0.7089, 0.665, 0.8321], ["Hf", 0.3301, 0.5737, 0.5418], ["O", 0.3566, 0.0891, 0.8212], ["Hf", 0.0014, 0.0794, 0.6332], ["O", 0.3796, 0.8603, 0.9806], ["O", 0.8741, 0.3639, 0.4785], ["Hf", 0.3681, 0.1756, 0.761], ["O", 0.7189, 0.2094, 0.5101], ["Hf", 0.4112, 0.9221, 0.8082], ["O", 0.0664, 0.7392, 0.5698], ["O", 0.7676, 0.8096, 0.8907], ["O", 0.716, 0.399, 0.5834], ["O", 0.1851, 0.5442, 0.7765], ["Hf", 0.3419, 0.3889, 0.6949], ["O", 0.8842, 0.8549, 0.97], ["O", 0.9465, 0.0713, 0.9455], ["O", 0.7257, 0.2474, 0.8125], ["O", 0.0613, 0.4972, 0.8995], ["O", 0.5256, 0.9366, 0.8585], ["O", 0.8453, 0.829, 0.8098], ["Hf", 0.8381, 0.9585, 0.9216], ["Hf", 0.5034, 0.8723, 0.7121], ["Hf", 0.1907, 0.3609, 0.8888], ["Hf", 0.4318, 0.8428, 0.9052], ["Hf", 0.8043, 0.5047, 0.6269], ["Hf", 0.855, 0.6342, 0.7385], ["O", 0.0878, 0.2182, 0.6112], ["O", 0.0754, 0.0135, 0.6868], ["Si", 0.4206, 0.0702, 0.6647], ["O", 0.4401, 0.0609, 0.5313], ["O", 0.1752, 0.3665, 0.6686], ["O", 0.2305, 0.6625, 0.5005], ["O", 0.3471, 0.8782, 0.4864], ["Hf", 0.2876, 0.6635, 0.7434], ["Hf", 0.0969, 0.1165, 0.9235], ["O", 0.5047, 0.471, 0.8029], ["O", 0.5413, 0.0022, 0.6709], ["O", 0.6191, 0.4659, 0.8805], ["O", 0.335, 0.9676, 0.6825], ["O", 0.3436, 0.8484, 0.7537], ["O", 0.488, 0.0268, 0.7572], ["O", 0.7053, 0.0449, 0.9468], ["O", 0.5181, 0.2398, 0.787], ["O", 0.0338, 0.2673, 0.8963], ["O", 0.0174, 0.5105, 0.5145], ["O", 0.3284, 0.3467, 0.7566], ["Hf", 0.1576, 0.8546, 0.8904], ["Hf", 0.7794, 0.1922, 0.666], ["O", 0.8029, 0.2641, 0.8981], ["Hf", 0.0421, 0.1306, 0.7443], ["Hf", 0.2112, 0.3301, 0.6052], ["Hf", 0.0343, 0.5744, 0.5708], ["O", 0.4166, 0.4814, 0.4993], ["O", 0.4038, 0.186, 0.6955], ["O", 0.55, 0.8175, 0.79], ["O", 0.3927, 0.7181, 0.5641], ["Hf", 0.3212, 0.4708, 0.8151], ["O", 0.5113, 0.3054, 0.9575], ["Hf", 0.6541, 0.6226, 0.9022], ["Hf", 0.5366, 0.3911, 0.6198], ["O", 0.3989, 0.0993, 0.6146], ["Hf", 0.1843, 0.5996, 0.9264], ["O", 0.1343, 0.1899, 0.9809], ["O", 0.3702, 0.3418, 0.6309], ["O", 0.302, 0.8681, 0.8534], ["O", 0.0435, 0.3125, 0.7471], ["O", 0.5195, 0.7381, 0.6603], ["Hf", 0.6626, 0.2348, 0.937], ["Si", 0.7905, 0.7388, 0.5577], ["O", 0.3927, 0.3267, 0.8536], ["O", 0.8276, 0.3673, 0.6667], ["O", 0.6446, 0.5832, 0.9657], ["O", 0.8456, 0.0176, 0.6591], ["O", 0.9999, 0.1419, 0.8071], ["O", 0.8641, 0.0335, 0.8635], ["Hf", 0.1943, 0.92, 0.7205], ["O", 0.0517, 0.9648, 0.5914], ["Hf", 0.5962, 0.5977, 0.6946], ["Hf", 0.8203, 0.929, 0.7125], ["O", 0.7554, 0.3771, 0.9596], ["O", 0.3107, 0.5499, 0.6982], ["Hf", 0.8833, 0.6891, 0.8488], ["O", 0.5546, 0.7723, 0.945], ["Hf", 0.0397, 0.4463, 0.7894], ["O", 0.1962, 0.4884, 0.5751], ["O", 0.7791, 0.6015, 0.6795], ["O", 0.9848, 0.4842, 0.6242], ["Hf", 0.7075, 0.2355, 0.5717], ["Hf", 0.0036, 0.3749, 0.6855], ["Hf", 0.4004, 0.1443, 0.8796], ["O", 0.6604, 0.747, 0.5739], ["O", 0.1815, 0.9607, 0.9459], ["O", 0.9036, 0.0148, 0.7566], ["O", 0.517, 0.439, 0.6844], ["O", 0.3681, 0.6392, 0.8028], ["O", 0.928, 0.3809, 0.8357], ["O", 0.6368, 0.2437, 0.6363], ["O", 0.1564, 0.6084, 0.9905], ["Hf", 0.5485, 0.6402, 0.7978], ["Hf", 0.8755, 0.2164, 0.8424], ["O", 0.2465, 0.4385, 0.951], ["Si", 0.0051, 0.8641, 0.5614], ["O", 0.8686, 0.846, 0.5734], ["O", 0.8427, 0.1721, 0.6034], ["O", 0.5686, 0.2038, 0.884], ["O", 0.6966, 0.0014, 0.8058], ["Hf", 0.9758, 0.9549, 0.8167], ["O", 0.9035, 0.7828, 0.7176], ["O", 0.9672, 0.5053, 0.7253], ["O", 0.9781, 0.3851, 0.9699], ["O", 0.0289, 0.7946, 0.8527], ["O", 0.9588, 0.2018, 0.6869], ["O", 0.5234, 0.25, 0.5688], ["O", 0.2517, 0.2008, 0.9034], ["O", 0.8335, 0.573, 0.8976], ["O", 0.6689, 0.8548, 0.7188], ["O", 0.7223, 0.1241, 0.7192], ["O", 0.632, 0.1701, 0.0016], ["Hf", 0.5236, 0.6805, 0.6004], ["O", 0.7972, 0.7428, 0.5065], ["O", 0.8531, 0.6199, 0.5768], ["O", 0.4041, 0.013, 0.9183], ["O", 0.0629, 0.7397, 0.9346], ["O", 0.2855, 0.7402, 0.9158], ["O", 0.5286, 0.7121, 0.8677], ["O", 0.0928, 0.0047, 0.8713], ["Hf", 0.5678, 0.3432, 0.8395], ["Hf", 0.643, 0.1269, 0.7734], ["O", 0.6832, 0.5984, 0.7519], ["O", 0.4796, 0.672, 0.7345], ["O", 0.6272, 0.5501, 0.6296], ["O", 0.6124, 0.6139, 0.4816], ["O", 0.0136, 0.8974, 0.5112], ["O", 0.2955, 0.2291, 0.5584], ["O", 0.1055, 0.9436, 0.7746], ["Hf", 0.6745, 0.8545, 0.8353], ["O", 0.1291, 0.1021, 0.492], ["Hf", 0.9087, 0.409, 0.9121], ["O", 0.2136, 0.1155, 0.7444], ["O", 0.9343, 0.5971, 0.7984], ["O", 0.4561, 0.517, 0.5848]]}, "definitions": "The barrier for holes is the channel's valence edge less the insulator's, and that for electrons is the insulator's conduction edge less the channel's. By our own rule, the glass's valence edge passes over one filled level for every 20 anions, which in oxides usually puts it 0.2 to 0.7 eV under the highest, and with nitrogen can put it further. Its conduction edge passes over up to as many empty levels that are spread over fewer than ten atoms.", "notes_on_the_results": {"caveats": ["The channel has next to no gap in this calculation, and any that the real one has would lower the barrier for electrons."]}, "run_times": ["r²SCAN and HSE06 on the channel's crystal in our DFT code (8 atoms): 55 s on 16 vCPUs (Intel Xeon).", "melt, quench and vibrations of the glass with PET-MAD, 6 runs (99 atoms): 1,576 to 2,757 s each on 4 vCPUs (AMD EPYC).", "r²SCAN relaxation of the glass in our DFT code, 6 runs (99 atoms): 158 to 299 s each on 16 vCPUs (AMD EPYC, Intel Xeon).", "levels of the glass in our DFT code, once with HSE06 and twice with dielectric-dependent PBE0, 6 runs (99 atoms): 419 to 753 s each on 16 vCPUs (AMD EPYC, Intel Xeon).", "melt and quench of the insulator on the channel with PET-MAD, 10 runs (233 atoms): 817 to 1,363 s each on 16 vCPUs (AMD EPYC, Intel Xeon).", "r²SCAN relaxation of the stack in our DFT code, 10 runs (233 atoms): 381 to 1,244 s each on 16 vCPUs (AMD EPYC, Intel Xeon)."]}